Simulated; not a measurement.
{"material": "amorphous Lu₀.₇Y₀.₃O₁.₂₉N₀.₁₄ on GaN", "family": "amorphous insulators on GaN and silicon carbide", "design": {"channel": "GaN", "host": "Lu", "guest": "Y", "share": 0.3, "nitrogen": 0.1}, "what": "one cell of amorphous Lu₀.₇Y₀.₃O₁.₂₉N₀.₁₄", "formula": "Lu28Y12N6O51", "method": "Quenched from the melt with the learned potential PET-MAD, which also gave the vibrations, and relaxed with its cell in r²SCAN (our DFT code). The gap with vibrations is from one snapshot, so its difference from the gap at rest is noisy. A gap is at Γ. It passes over one filled level for every 20 anions, and up to as many empty ones that are spread over fewer than ten atoms. The optical permittivity is from r²SCAN in VASP.", "check_against_measurements": {"summary": "Barriers for holes were compared with 18 photoemission values from three groups, mostly of simple oxides on GaN. A change of insulator within one group's values was 0.63 eV off, against 1.03 eV for predicting no change, but among the metal oxides alone it was hardly better than predicting no change. Barriers for electrons failed the same check (1.6 eV off, no better than no change), and oxynitrides, the interface's own dipole and the other properties are unchecked.", "properties": {"barrier for holes": {"bar": "missed, with an error in a change of 0.63 eV, where 0.5 was allowed and predicting no change gives 1.03", "least_change_taken_as_resolved": "0.65 eV"}}, "failed": {"barrier for electrons": "an error in a change of 1.63 eV, against a bar of 0.50 and 1.60 for predicting no change"}}, "known_limit": "Against 12 measured cases on GaN and SiC, ten of this method's conduction edges were within about 0.8 eV, as often high as low. MgO's was about 3 eV too low, and that of an oxide of Al and Ti 1.5 eV too high. So a change in the barrier for electrons between insulators was no better than predicting none.", "caveats": ["By our own rule, a cell is partly crystallised if its cations' strongest Bragg peak is over half a perfect crystal's. Glassy ones have 0.15 to 0.4 of it, and some lie between.", "The hybrid's gaps of these glasses can miss those of real films by about 2 eV either way. Silica's is 9.9 eV against a measured 8.9 (Afanas'ev and Stesmans, 2000), and MgO's barriers on GaN are 2.3 eV for holes and 0.1 for electrons, against a measured 1.2 and 2.8 (Supardan and colleagues, 2019)."], "quench_ps": 14.4, "partly_crystallised": false, "density_g_cm3": 7.727, "optical_permittivity_zz": 3.851, "gap_ev": {"r2scan": 2.853, "hse06": 3.742, "dielectric_dependent_pbe0": 4.541, "dielectric_dependent_pbe0_with_vibrations": 4.378}, "cations": {"Lu": {"anions_around": 5.643, "median_bond_angstrom": 2.219}, "Y": {"anions_around": 5.75, "median_bond_angstrom": 2.278}}, "largest_force_left_ev_angstrom": 0.05, "structure_from_learned_potential": {"lattice_angstrom": [[11.357, 0.0, 0.0], [0.0, 11.357, 0.0], [0.0, 0.0, 11.357]], "sites_fractional": [["O", 0.9574, 0.7836, 0.4633], ["O", 0.8688, 0.8116, 0.7318], ["O", 0.8374, 0.3255, 0.7556], ["O", 0.5999, 0.1937, 0.4215], ["Lu", 0.7506, 0.5904, 0.3508], ["Y", 0.9616, 0.2002, 0.6681], ["O", 0.5499, 0.7245, 0.0695], ["Lu", 0.8189, 0.8845, 0.3878], ["Lu", 0.6722, 0.2933, 0.8434], ["O", 0.6312, 0.4604, 0.4209], ["O", 0.1976, 0.8083, 0.5054], ["Lu", 0.7865, 0.1646, 0.3907], ["O", 0.3489, 0.3136, 0.6592], ["O", 0.9343, 0.0387, 0.3807], ["O", 0.7076, 0.0077, 0.2834], ["Lu", 0.5624, 0.3418, 0.284], ["Y", 0.3765, 0.6575, 0.1322], ["O", 0.4086, 0.3778, 0.3924], ["Lu", 0.9247, 0.1211, 0.9525], ["Y", 0.4448, 0.5679, 0.4208], ["O", 0.0858, 0.7174, 0.0237], ["O", 0.4746, 0.3278, 0.8768], ["Lu", 0.5375, 0.0188, 0.4593], ["N", 0.693, 0.9307, 0.5337], ["Lu", 0.4307, 0.1624, 0.7806], ["Lu", 0.878, 0.332, 0.1493], ["Y", 0.6127, 0.8451, 0.2124], ["O", 0.6165, 0.1184, 0.7922], ["Lu", 0.684, 0.1236, 0.1264], ["O", 0.3372, 0.8471, 0.0818], ["O", 0.0376, 0.2417, 0.8677], ["Y", 0.7239, 0.9686, 0.7257], ["Y", 0.0284, 0.9158, 0.777], ["Lu", 0.1511, 0.8843, 0.0908], ["Lu", 0.404, 0.3607, 0.0411], ["Lu", 0.2252, 0.4534, 0.6309], ["Y", 0.7658, 0.4435, 0.6067], ["N", 0.3847, 0.5842, 0.6089], ["Lu", 0.9339, 0.6447, 0.1152], ["O", 0.9837, 0.4557, 0.0333], ["O", 0.6033, 0.7091, 0.3925], ["Y", 0.236, 0.1511, 0.5797], ["Lu", 0.0724, 0.1237, 0.2541], ["Lu", 0.1979, 0.1336, 0.9396], ["Lu", 0.3061, 0.7547, 0.6476], ["O", 0.2397, 0.2858, 0.0547], ["O", 0.5828, 0.972, 0.0685], ["O", 0.5051, 0.4823, 0.1572], ["O", 0.8873, 0.5535, 0.7342], ["O", 0.1316, 0.7499, 0.7393], ["O", 0.6528, 0.6064, 0.6558], ["N", 0.036, 0.3109, 0.264], ["O", 0.7955, 0.7544, 0.2452], ["O", 0.1069, 0.3008, 0.5757], ["O", 0.4626, 0.9573, 0.2927], ["Lu", 0.1372, 0.4261, 0.1388], ["Lu", 0.0136, 0.4041, 0.4355], ["O", 0.6508, 0.5007, 0.8811], ["O", 0.3881, 0.0532, 0.9391], ["Lu", 0.4015, 0.05, 0.1284], ["O", 0.7908, 0.5059, 0.1859], ["N", 0.1186, 0.5497, 0.5093], ["O", 0.066, 0.0361, 0.6232], ["O", 0.2812, 0.5251, 0.0334], ["Y", 0.477, 0.8609, 0.9299], ["Y", 0.5033, 0.507, 0.7496], ["O", 0.4312, 0.8579, 0.5341], ["O", 0.7675, 0.2441, 0.999], ["O", 0.2499, 0.1096, 0.7627], ["O", 0.7339, 0.2661, 0.2465], ["O", 0.5068, 0.2151, 0.1418], ["O", 0.9113, 0.1313, 0.141], ["O", 0.4356, 0.1169, 0.5829], ["O", 0.2055, 0.0574, 0.4062], ["O", 0.866, 0.2831, 0.5132], ["O", 0.6014, 0.3615, 0.6707], ["Lu", 0.1959, 0.6438, 0.8917], ["Lu", 0.7606, 0.6765, 0.8053], ["O", 0.6103, 0.821, 0.7825], ["O", 0.1396, 0.4958, 0.7925], ["N", 0.066, 0.9917, 0.9519], ["Lu", 0.491, 0.295, 0.538], ["O", 0.8803, 0.0597, 0.7814], ["Lu", 0.5918, 0.7679, 0.5744], ["Lu", 0.9764, 0.4247, 0.849], ["Y", 0.6598, 0.5664, 0.055], ["Lu", 0.3112, 0.8701, 0.3646], ["N", 0.3236, 0.6809, 0.3134], ["O", 0.874, 0.5358, 0.4751], ["O", 0.3616, 0.7251, 0.84], ["O", 0.055, 0.5662, 0.2416], ["Lu", 0.0712, 0.9387, 0.4656], ["O", 0.8052, 0.6702, 0.9847], ["O", 0.1259, 0.86, 0.2781], ["Y", 0.9923, 0.6624, 0.6125], ["Lu", 0.1343, 0.6747, 0.3661], ["O", 0.2142, 0.063, 0.1398]]}, "structure_after_r2scan": {"lattice_angstrom": [[11.459, 0.451, 0.015], [0.451, 11.189, 0.149], [0.015, 0.149, 11.528]], "sites_fractional": [["O", 0.9615, 0.7791, 0.4681], ["O", 0.8684, 0.8105, 0.7357], ["O", 0.8387, 0.3291, 0.7646], ["O", 0.5926, 0.2052, 0.4249], ["Lu", 0.7579, 0.5972, 0.3433], ["Y", 0.9623, 0.1971, 0.6772], ["O", 0.5434, 0.729, 0.0754], ["Lu", 0.8156, 0.8777, 0.3857], ["Lu", 0.6706, 0.2995, 0.8426], ["O", 0.6175, 0.4978, 0.393], ["O", 0.2011, 0.8005, 0.4985], ["Lu", 0.7802, 0.1609, 0.4117], ["O", 0.3367, 0.2952, 0.6642], ["O", 0.9286, 0.0355, 0.3834], ["O", 0.6993, 0.0116, 0.2891], ["Lu", 0.5628, 0.3531, 0.2878], ["Y", 0.378, 0.6442, 0.1328], ["O", 0.4102, 0.3891, 0.3967], ["Lu", 0.9261, 0.1316, 0.9542], ["Y", 0.434, 0.5755, 0.4306], ["O", 0.0606, 0.727, 0.9959], ["O", 0.4724, 0.3342, 0.87], ["Lu", 0.5397, 0.0277, 0.4424], ["N", 0.6995, 0.9571, 0.5365], ["Lu", 0.4307, 0.1615, 0.786], ["Lu", 0.8803, 0.3278, 0.1586], ["Y", 0.6185, 0.8517, 0.2054], ["O", 0.6153, 0.1299, 0.7913], ["Lu", 0.69, 0.129, 0.1342], ["O", 0.2994, 0.7887, 0.0183], ["O", 0.0453, 0.2419, 0.8692], ["Y", 0.7245, 0.9779, 0.7283], ["Y", 0.0225, 0.9043, 0.7958], ["Lu", 0.1418, 0.8712, 0.09], ["Lu", 0.4089, 0.3618, 0.0354], ["Lu", 0.2183, 0.4491, 0.6378], ["Y", 0.7657, 0.4479, 0.6122], ["N", 0.3674, 0.5667, 0.6099], ["Lu", 0.9299, 0.6464, 0.1057], ["O", 0.9857, 0.4461, 0.0369], ["O", 0.6544, 0.7595, 0.3953], ["Y", 0.2387, 0.1361, 0.5894], ["Lu", 0.0719, 0.1034, 0.2578], ["Lu", 0.2008, 0.1205, 0.9399], ["Lu", 0.3093, 0.7505, 0.6424], ["O", 0.2659, 0.2601, 0.0642], ["O", 0.5876, 0.9864, 0.0724], ["O", 0.509, 0.4797, 0.1405], ["O", 0.8841, 0.5538, 0.7273], ["O", 0.141, 0.7509, 0.7362], ["O", 0.645, 0.6175, 0.6534], ["N", 0.0409, 0.3038, 0.2675], ["O", 0.8124, 0.7576, 0.2284], ["O", 0.1029, 0.2922, 0.5876], ["O", 0.4555, 0.9604, 0.2828], ["Lu", 0.1388, 0.4145, 0.1421], ["Lu", 0.0145, 0.3925, 0.4417], ["O", 0.65, 0.5039, 0.8769], ["O", 0.3933, 0.0438, 0.9458], ["Lu", 0.4054, 0.0778, 0.1283], ["O", 0.7951, 0.5098, 0.1823], ["N", 0.112, 0.5403, 0.5032], ["O", 0.0655, 0.0247, 0.6401], ["O", 0.2773, 0.5165, 0.0361], ["Y", 0.4679, 0.8492, 0.9257], ["Y", 0.4983, 0.5282, 0.7526], ["O", 0.4335, 0.843, 0.5225], ["O", 0.7621, 0.2549, 0.0051], ["O", 0.2605, 0.0876, 0.7678], ["O", 0.7387, 0.2675, 0.2597], ["O", 0.5142, 0.2263, 0.1493], ["O", 0.9169, 0.1282, 0.1409], ["O", 0.4383, 0.1094, 0.579], ["O", 0.1953, 0.0511, 0.4162], ["O", 0.8624, 0.2776, 0.524], ["O", 0.5999, 0.3713, 0.6633], ["Lu", 0.2054, 0.6512, 0.8972], ["Lu", 0.7552, 0.6806, 0.8021], ["O", 0.611, 0.8336, 0.7821], ["O", 0.1334, 0.506, 0.7955], ["N", 0.069, 0.9941, 0.9566], ["Lu", 0.4812, 0.2983, 0.5484], ["O", 0.8766, 0.0607, 0.7941], ["Lu", 0.6048, 0.7886, 0.5727], ["Lu", 0.9789, 0.4291, 0.8533], ["Y", 0.6617, 0.5616, 0.0501], ["Lu", 0.3028, 0.8802, 0.358], ["N", 0.3233, 0.6894, 0.3056], ["O", 0.8681, 0.5268, 0.4721], ["O", 0.3905, 0.7003, 0.8189], ["O", 0.0728, 0.5773, 0.2224], ["Lu", 0.0632, 0.9364, 0.4818], ["O", 0.7966, 0.6665, 0.9773], ["O", 0.1122, 0.8702, 0.2795], ["Y", 0.9984, 0.6597, 0.6198], ["Lu", 0.1298, 0.6766, 0.3632], ["O", 0.2245, 0.0347, 0.1454]]}, "run_times": ["r²SCAN and HSE06 on the channel's crystal in our DFT code (4 atoms): 11 s on 16 vCPUs (Intel Xeon).", "melt, quench and vibrations of the glass with PET-MAD, 6 runs (97 atoms): 1,347 to 1,767 s each on 4 vCPUs (AMD EPYC).", "r²SCAN relaxation of the glass in our DFT code, 6 runs (97 atoms): 278 to 1,347 s each on 16 vCPUs (Intel Xeon).", "levels of the glass in our DFT code, once with HSE06 and twice with dielectric-dependent PBE0, 6 runs (97 atoms): 680 to 1,071 s each on 16 vCPUs (Intel Xeon).", "melt and quench of the insulator on the channel with PET-MAD, 10 runs (281 atoms): 1,220 to 1,820 s each on 16 vCPUs (AMD EPYC).", "r²SCAN relaxation of the stack in our DFT code, 10 runs (371 atoms): 528 to 1,780 s each on 16 vCPUs (Intel Xeon)."]}